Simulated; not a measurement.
{"subject": "A step of wet etching: the B–N bond of B(OH)₂–NHB(NH₂)₂, attacked in water by H₃O⁺ (hydrolysis), with 3 further water molecules", "context": "The cluster is a free molecule that stands for one site of boron nitride, with no lattice to hold it. The etchant is met in acid baths. Clusters and etchants are crossed systematically, so this needn't be a workable etch, and one step's rate isn't a film's etch rate.", "cluster_smiles": "NB(N)[NH:2][B:1](O)O", "etchant_smiles": "[OH3+:3]", "numbered_atoms": "1 is the centre, 2 leaves it, and 3 or an atom like it attacks. Protons on N, O, S and halogens are free to move, so the names are of the starting forms.", "total_charge": 1, "method": {"search": "A learned potential (OrbMol-v2), with a correction for the solvent that we fitted to DFT, searched at random for the complexes, intermediates and saddles, with protons passing directly or by way of the other molecules. It kept only paths on which the named etchant breaks the named bond, though a water may bind the centre too, and which leave the cluster's other bonds whole. So an attack by another of the molecules, on another bond or on a capping group may be faster. Most of that search ran on a quicker network that we taught to copy the potential, which then refined the lowest. All structures are closed shells, so no path by way of radicals, or of the solid's own electrons and holes, was searched.", "structures_and_vibrations": "B3LYP-D4 in PySCF, in a C-PCM continuum of water with SMD's radii (but at least 2 Å for metals), then converged the lowest candidates, followed each saddle downhill to both its ends by relaxations in short steps, and gave the vibrations, by differences of its forces. Its basis is def2-SVP on H to F, and def2-TZVP on heavier atoms without the main groups' f functions, with diffuse functions on N, chalcogens and halogens. Every structure, vibration and energy here is from DFT or beyond. ", "energies": "Final energies are single points by PySCF, in the def2-TZVPD basis with density fitting, in SMD's continuum of water at 25 °C, with SMD18's radii for Br and I and at least 2 Å for each metal. Elements past Kr have def2's scalar-relativistic core potentials, and there is no other relativity, no spin–orbit coupling and no counterpoise correction. The second continuum is C-PCM, with 1.2 times the van der Waals radii (1.32 Å for H, and at least 2.4 Å for metals) and no surface tensions. The values in a vacuum are on the same structures. There most ions with two or more negative charges don't bind their last electrons, which only the basis holds in. CCSD(T) is a composite estimate of its basis limit in a vacuum, with ωB97M-V's solvation energy added: Hartree–Fock in quadruple zeta, MP2's correlation extrapolated from triple and quadruple zeta (both by PySCF), and Psi4's DLPNO-CCSD(T) less its local MP2 in triple zeta, with its normal cut-offs, but for a tight one on pairs and looser ones on triples. The bases are jun-cc-pV(n+d)Z for H, B to F and Al to Cl, cc-pwCVnZ for the d block, and aug-cc-pwCVnZ less its highest diffuse shell for the heavier p block, with core potentials from Cu on. The d block's outer cores and the heavier p block's d shells are correlated, and other cores are frozen. On 14 small reactions of ours, the local approximation was 0.014 eV (0.6% of their mean size) from canonical CCSD(T) on average, and at most 0.04 eV (3%), and bound every complex a little too weakly.", "charges_and_bond_orders": "Charges, Wiberg's bond orders (both in intrinsic atomic orbitals) and frontier levels are ωB97M-V's in SMD. Atoms are numbered by their lines in that point's own structure, and angles are in degrees.", "free_energies": "A free energy adds to each method's energy the zero-point and thermal terms of a rigid rotor and harmonic oscillator, with Grimme's free-rotor entropy for soft modes, at 1 mol/L. Each state is the lowest arrangement that was found for it, with no symmetry number or entropy of conformers, so values are for one bond. Changes of conformer and of hydrogen bonds, the moves of protons away from an intermediate's centre or within the reactants' and products' complexes, and a metal's uptake of water are all taken to be fast.", "barriers_and_rates": "The barrier is the largest rise in free energy along the path, from the separate reactants, their complex, or any intermediate that is reached before that rise's top. B3LYP-D4, with estimated thermal terms, judges which minima off the path are so reached. But where such a minimum seemed deep enough to raise the barrier, and its way in lay within about 30 kJ/mol of that top, ωB97M-V at 25 °C settles it for all methods. Every method's barrier is along the path that is lowest by ωB97M-V, which needn't be its own lowest. Rates are Eyring's, with no tunnelling or recrossing. The continuum is that of pure water at 25 °C at every temperature, which is a rough stand-in for a hot or concentrated bath, and its own entropy is counted in the energy. Bringing molecules together costs a gas's entropy here, so a barrier from the separate reactants probably grows too fast with temperature, by roughly 15 kJ/mol in 100 K, and these rates give no reliable activation energy."}, "known_errors": "These calculations missed their check against measurements, in every method. On 31 measured rates of molecules in water, ωB97M-V's barriers are 13 kJ/mol (17%) off on average, which is over a hundredfold in rate. It orders 49 of 53 clearly different pairs of molecules' rates rightly, but its differences are about as far off as the measured ones are large. Against 19 etch rates of Si, Ge and their compounds, each taken as one site's barrier, it's 27 kJ/mol (30%) off, and orders only 16 of 21 clear pairs rightly, so it doesn't predict selectivities. Its 22 activation energies are 30 kJ/mol (51%) too low on average. No molecule tested an oxidation, fluoride's attack on Si, or any bond of Si or Ge but Si–O, and nothing tested HfO₂, ZrO₂, a low-k film or any III–V compound but AlN. Water's own path also runs in such a bath, so a barrier above water's doesn't mean that this etchant slows the step. In our own tests, three new searches in place of the one, with an earlier and less thorough way of following them up, moved 102 barriers by 4 kJ/mol (6%) on average, 13 of them by over 10, and by at most 26. Converging and vibrating the structures again in a triple-zeta basis on every atom moved 21 smaller cases' barriers by 1.2 kJ/mol (1.4%) on average, and by at most 4. The forces leave out the grid's response. Adding it, on a finer grid, moved 34 structures' free energies by 0.3 kJ/mol on average (0.4% of a typical barrier), and by at most 3.", "separate_reactants": {"about": "The zero of every level is the cluster alone at 1 mol/L, and the etchant together with its waters at 1 mol/L, each in the continuum.", "cluster": {"centre": "B5", "centre's_charge": 0.92, "centre's_neighbours": [{"atoms": "B5–N4", "group": "NH(B), which leaves", "length_ang": 1.423, "bond_order": 1.03, "charge": -0.88, "hydrogen_bonds_accepted": 0}, {"atoms": "B5–O6", "group": "OH", "length_ang": 1.383, "bond_order": 0.98, "charge": -0.74, "hydrogen_bonds_accepted": 0, "angle_from_the_leaving_atom": 121}, {"atoms": "B5–O7", "group": "OH", "length_ang": 1.385, "bond_order": 0.99, "charge": -0.75, "hydrogen_bonds_accepted": 0, "angle_from_the_leaving_atom": 123}], "highest_filled_eV": -9.137, "lowest_empty_eV": 0.571}, "etchant_with_its_waters": {"molecules": "H₃O⁺ + 3 H₂O", "highest_filled_eV": -12.24, "imaginary_modes_counted_as_real_per_cm": ["30i"]}}, "mechanism": "associative: the centre takes a new group, and the bond breaks afterwards", "lowest_path_found": [{"point": "the reactants' complex", "molecules": "B₂H₈N₃O₂⁺ + 4 H₂O", "free_energy_at_25_C_kJ_per_mol": {"ωB97M-V": -9.7, "PBE0-D3(BJ)": -12.5, "r²SCAN-D4": -11.1, "LC-ωPBE-D3(BJ)": -6.7, "CCSD(T)": -11.6, "ωB97M-V in C-PCM": -12.3}, "energy_without_thermal_terms_by_ωB97M-V_kJ_per_mol": -83.1, "centre": "B5", "centre's_charge": 0.93, "centre's_neighbours": [{"atoms": "B5–N4", "group": "NH(B), which leaves", "length_ang": 1.441, "bond_order": 0.95, "charge": -0.87, "hydrogen_bonds_accepted": 0}, {"atoms": "B5–O6", "group": "OH", "length_ang": 1.367, "bond_order": 1.04, "charge": -0.76, "hydrogen_bonds_accepted": 0, "angle_from_the_leaving_atom": 122}, {"atoms": "B5–O7", "group": "OH", "length_ang": 1.38, "bond_order": 0.99, "charge": -0.74, "hydrogen_bonds_accepted": 0, "angle_from_the_leaving_atom": 119}]}, {"point": "saddle 1", "what": "Between the two ends of its descents, B5–O8 forms.", "unstable_mode_per_cm": "172i", "that_mode_mostly_changes": ["B5–O8"], "free_energy_at_25_C_kJ_per_mol": {"ωB97M-V": 34.2, "PBE0-D3(BJ)": 38.4, "r²SCAN-D4": 34.8, "LC-ωPBE-D3(BJ)": 39.3, "CCSD(T)": 37.0, "ωB97M-V in C-PCM": 29.3}, "energy_without_thermal_terms_by_ωB97M-V_kJ_per_mol": -35.8, "centre": "B5", "centre's_charge": 0.89, "centre's_neighbours": [{"atoms": "B5–N4", "group": "NH₂(B), which leaves", "length_ang": 1.557, "bond_order": 0.7, "charge": -0.7, "hydrogen_bonds_accepted": 0}, {"atoms": "B5–O6", "group": "OH", "length_ang": 1.366, "bond_order": 1.04, "charge": -0.76, "hydrogen_bonds_accepted": 0, "angle_from_the_leaving_atom": 113}, {"atoms": "B5–O7", "group": "OH", "length_ang": 1.368, "bond_order": 1.03, "charge": -0.75, "hydrogen_bonds_accepted": 0, "angle_from_the_leaving_atom": 113}, {"atoms": "B5–O8", "group": "OH₂", "length_ang": 2.07, "bond_order": 0.25, "charge": -0.7, "hydrogen_bonds_accepted": 0, "angle_from_the_leaving_atom": 93}], "other_imaginary_modes_counted_as_real_per_cm": ["20i"]}, {"point": "intermediate 1", "what": "an adduct", "molecules": "B₂H₁₀N₃O₃⁺ + 3 H₂O", "free_energy_at_25_C_kJ_per_mol": {"ωB97M-V": 14.7, "PBE0-D3(BJ)": 10.7, "r²SCAN-D4": 9.1, "LC-ωPBE-D3(BJ)": 10.5, "CCSD(T)": 18.4, "ωB97M-V in C-PCM": 19.0}, "energy_without_thermal_terms_by_ωB97M-V_kJ_per_mol": -65.6, "centre": "B5", "centre's_charge": 0.9, "centre's_neighbours": [{"atoms": "B5–N4", "group": "NH₂(B), which leaves", "length_ang": 1.629, "bond_order": 0.6, "charge": -0.72, "hydrogen_bonds_accepted": 0}, {"atoms": "B5–O6", "group": "OH₂", "length_ang": 1.52, "bond_order": 0.65, "charge": -0.61, "hydrogen_bonds_accepted": 0, "angle_from_the_leaving_atom": 108}, {"atoms": "B5–O7", "group": "OH", "length_ang": 1.423, "bond_order": 0.9, "charge": -0.78, "hydrogen_bonds_accepted": 0, "angle_from_the_leaving_atom": 112}, {"atoms": "B5–O11", "group": "OH", "length_ang": 1.44, "bond_order": 0.85, "charge": -0.75, "hydrogen_bonds_accepted": 1, "angle_from_the_leaving_atom": 104}]}, {"point": "saddle 2", "what": "Between the two ends of its descents, H27 moves from O11 to O10.", "unstable_mode_per_cm": "304i", "that_mode_mostly_changes": ["O11–H27", "O10–H27"], "free_energy_at_25_C_kJ_per_mol": {"ωB97M-V": 20.9, "PBE0-D3(BJ)": 15.1, "r²SCAN-D4": 12.3, "LC-ωPBE-D3(BJ)": 14.9, "CCSD(T)": 27.5, "ωB97M-V in C-PCM": 29.6}, "energy_without_thermal_terms_by_ωB97M-V_kJ_per_mol": -50.3, "centre": "B5", "centre's_charge": 0.9, "centre's_neighbours": [{"atoms": "B5–N4", "group": "NH₂(B), which leaves", "length_ang": 1.625, "bond_order": 0.6, "charge": -0.72, "hydrogen_bonds_accepted": 0}, {"atoms": "B5–O6", "group": "OH", "length_ang": 1.451, "bond_order": 0.83, "charge": -0.76, "hydrogen_bonds_accepted": 1, "angle_from_the_leaving_atom": 109}, {"atoms": "B5–O7", "group": "OH", "length_ang": 1.434, "bond_order": 0.89, "charge": -0.79, "hydrogen_bonds_accepted": 0, "angle_from_the_leaving_atom": 106}, {"atoms": "B5–O11", "group": "OH", "length_ang": 1.498, "bond_order": 0.7, "charge": -0.68, "hydrogen_bonds_accepted": 1, "angle_from_the_leaving_atom": 108}], "other_changing_bonds": [{"atoms": "O10–H27", "length_ang": 1.15, "bond_order": 0.48}, {"atoms": "O11–H27", "length_ang": 1.275, "bond_order": 0.35}]}, {"point": "intermediate 2", "what": "an adduct", "molecules": "B₂H₁₀N₃O₃⁺ + 3 H₂O", "free_energy_at_25_C_kJ_per_mol": {"ωB97M-V": 15.6, "PBE0-D3(BJ)": 12.5, "r²SCAN-D4": 12.9, "LC-ωPBE-D3(BJ)": 12.6, "CCSD(T)": 17.5, "ωB97M-V in C-PCM": 17.2}, "energy_without_thermal_terms_by_ωB97M-V_kJ_per_mol": -65.2, "centre": "B5", "centre's_charge": 0.89, "centre's_neighbours": [{"atoms": "B5–N4", "group": "NH₂(B), which leaves", "length_ang": 1.692, "bond_order": 0.52, "charge": -0.74, "hydrogen_bonds_accepted": 0}, {"atoms": "B5–O6", "group": "OH", "length_ang": 1.435, "bond_order": 0.87, "charge": -0.79, "hydrogen_bonds_accepted": 0, "angle_from_the_leaving_atom": 108}, {"atoms": "B5–O7", "group": "OH", "length_ang": 1.44, "bond_order": 0.86, "charge": -0.8, "hydrogen_bonds_accepted": 0, "angle_from_the_leaving_atom": 107}, {"atoms": "B5–O8", "group": "OH", "length_ang": 1.466, "bond_order": 0.78, "charge": -0.75, "hydrogen_bonds_accepted": 2, "angle_from_the_leaving_atom": 103}]}, {"point": "saddle 3", "what": "Between the two ends of its descents, B5–N4 breaks.", "unstable_mode_per_cm": "189i", "that_mode_mostly_changes": ["N4–B5"], "free_energy_at_25_C_kJ_per_mol": {"ωB97M-V": 12.9, "PBE0-D3(BJ)": 11.1, "r²SCAN-D4": 8.4, "LC-ωPBE-D3(BJ)": 13.5, "CCSD(T)": 16.4, "ωB97M-V in C-PCM": 14.5}, "energy_without_thermal_terms_by_ωB97M-V_kJ_per_mol": -67.7, "note": "By ωB97M-V, with the thermal terms, it lies under a neighbouring minimum, and so is no barrier from that side.", "centre": "B5", "centre's_charge": 0.9, "centre's_neighbours": [{"atoms": "B5–N4", "group": "NH₂(B), which leaves", "length_ang": 1.913, "bond_order": 0.34, "charge": -0.77, "hydrogen_bonds_accepted": 0}, {"atoms": "B5–O6", "group": "OH", "length_ang": 1.414, "bond_order": 0.91, "charge": -0.78, "hydrogen_bonds_accepted": 0, "angle_from_the_leaving_atom": 104}, {"atoms": "B5–O7", "group": "OH", "length_ang": 1.429, "bond_order": 0.86, "charge": -0.75, "hydrogen_bonds_accepted": 1, "angle_from_the_leaving_atom": 101}, {"atoms": "B5–O8", "group": "OH", "length_ang": 1.412, "bond_order": 0.9, "charge": -0.79, "hydrogen_bonds_accepted": 1, "angle_from_the_leaving_atom": 103}]}, {"point": "the products' complex", "molecules": "BH₇N₃⁺ + BH₃O₃ + 3 H₂O", "free_energy_at_25_C_kJ_per_mol": {"ωB97M-V": -32.2, "PBE0-D3(BJ)": -34.4, "r²SCAN-D4": -35.9, "LC-ωPBE-D3(BJ)": -29.7, "CCSD(T)": -30.2, "ωB97M-V in C-PCM": -33.0}, "energy_without_thermal_terms_by_ωB97M-V_kJ_per_mol": -107.5, "centre": "B5", "centre's_charge": 0.96, "centre's_neighbours": [{"atoms": "B5–N4", "group": "NH₃(B), which leaves", "length_ang": 3.659, "bond_order": 0, "charge": -0.66, "hydrogen_bonds_accepted": 0}, {"atoms": "B5–O6", "group": "OH", "length_ang": 1.365, "bond_order": 1.03, "charge": -0.78, "hydrogen_bonds_accepted": 0}, {"atoms": "B5–O7", "group": "OH", "length_ang": 1.379, "bond_order": 0.98, "charge": -0.75, "hydrogen_bonds_accepted": 0}, {"atoms": "B5–O9", "group": "OH", "length_ang": 1.376, "bond_order": 0.98, "charge": -0.76, "hydrogen_bonds_accepted": 1}]}], "barrier": {"at_25_C_kJ_per_mol": {"ωB97M-V": 43.9, "PBE0-D3(BJ)": 50.9, "r²SCAN-D4": 45.9, "LC-ωPBE-D3(BJ)": 46.0, "CCSD(T)": 48.6, "ωB97M-V in C-PCM": 41.9}, "range_over_the_methods_kJ_per_mol": 9.0, "that_range_as_percent_of_ωB97M-V's_barrier": 21, "by_ωB97M-V_it_runs": "from the reactants' complex to saddle 1", "its_parts_by_ωB97M-V_kJ_per_mol": {"energy_in_a_vacuum": 11.6, "the_continuum": 35.7, "zero_point_energy": -4.6, "thermal_enthalpy": -1.4, "minus_T_times_entropy": 2.5}, "the_same_rise_by_the_structures'_B3LYP-D4_kJ_per_mol": 49.7}, "rates": [{"celsius": 25, "barrier_by_ωB97M-V_kJ_per_mol": 43.9, "log10_of_the_rate_per_second_with_1_mol_per_L_of_etchant": {"ωB97M-V": 5.1, "PBE0-D3(BJ)": 3.9, "r²SCAN-D4": 4.8, "LC-ωPBE-D3(BJ)": 4.7, "CCSD(T)": 4.3, "ωB97M-V in C-PCM": 5.5}, "log10_of_the_dilute_rate_constant_from_the_separate_reactants_by_ωB97M-V_L_per_mol_s": 6.8}, {"celsius": 80, "barrier_by_ωB97M-V_kJ_per_mol": 44.7, "log10_of_the_rate_per_second_with_1_mol_per_L_of_etchant": {"ωB97M-V": 6.3, "PBE0-D3(BJ)": 5.3, "r²SCAN-D4": 6.0, "LC-ωPBE-D3(BJ)": 5.5, "CCSD(T)": 5.6, "ωB97M-V in C-PCM": 6.4}}, {"celsius": 160, "barrier_by_ωB97M-V_kJ_per_mol": 59.8, "log10_of_the_rate_per_second_with_1_mol_per_L_of_etchant": {"ωB97M-V": 5.7, "PBE0-D3(BJ)": 5.2, "r²SCAN-D4": 5.7, "LC-ωPBE-D3(BJ)": 5.1, "CCSD(T)": 5.4, "ωB97M-V in C-PCM": 5.8}}], "net_reaction": {"about": "That bond's reaction with the neutral reagent, between separate molecules in the continuum with no explicit water, each at 1 mol/L but for water, which is pure. Against eight measured equilibria, ωB97M-V's net reactions are 28 kJ/mol (109%) too favourable for the four in which HF replaces a borate's OH, and 6 (47%) off on average for the rest.", "smiles": "NB(N)NB(O)O + O >> NB(N)N + OB(O)O", "free_energy_at_25_C_kJ_per_mol": {"ωB97M-V": -36.5, "PBE0-D3(BJ)": -35.4, "r²SCAN-D4": -37.8, "LC-ωPBE-D3(BJ)": -36.9, "CCSD(T)": -33.6, "ωB97M-V in C-PCM": -40.1}, "energy_without_thermal_terms_by_ωB97M-V_kJ_per_mol": -14.1}, "other_saddles_or_held_points": {"about": "These are the structures' own B3LYP-D4 energies, with no thermal terms, above the reactants' complex. None is on the paths above.", "list": [{"between": ["the reactants' complex", "an adduct"], "is_a_saddle": true, "energy_kJ_per_mol": 39.5, "changing_bonds_ang": ["B–O 1.92"]}, {"between": ["an adduct", "an adduct"], "is_a_saddle": true, "energy_kJ_per_mol": 67.7, "changing_bonds_ang": ["O–H 1.19", "O–H 1.03", "O–H 1.55", "O–H 1.23"]}, {"between": ["intermediate 2", "an adduct"], "is_a_saddle": true, "energy_kJ_per_mol": 75.0, "changing_bonds_ang": ["N–H 1.44", "O–H 1.12"]}, {"between": ["intermediate 2", "an adduct"], "is_a_saddle": true, "energy_kJ_per_mol": 75.4, "changing_bonds_ang": ["N–H 1.67", "O–H 1.55", "O–H 1.02", "O–H 1.27", "O–H 1.16", "O–H 1.03"]}]}, "starts_in_the_search": 9049, "series": ["B–NHB(NH₂)₂, with NH₂ or OH on the centre, in which what changes is the number of OH groups on the centre", "B(OH)₂–NHB(NH₂)₂ with each etchant"], "structures_ang": {"the separate cluster": ["N 1.268 0.641 -1.154", "B 0.396 0.937 -0.065", "N 0.365 2.250 0.501", "N -0.483 -0.084 0.497", "B -0.671 -1.453 0.158", "O 0.046 -2.025 -0.876", "O -1.564 -2.276 0.825", "H 1.319 -0.276 -1.581", "H 1.886 1.332 -1.564", "H -0.236 2.506 1.276", "H 0.952 3.008 0.172", "H -1.058 0.241 1.272", "H -0.172 -2.960 -1.002", "H -2.047 -1.840 1.542"], "the reactants' complex": ["N -0.298 1.701 2.610", "B 0.032 0.963 1.472", "N 1.466 1.072 0.941", "N -0.833 0.105 0.736", "B -2.218 -0.222 0.964", "O -2.908 -1.086 0.159", "O -2.864 0.359 2.035", "O 1.210 1.591 -1.879", "O 1.089 -1.169 -1.973", "O -1.495 -2.144 -1.889", "O 2.418 -1.550 0.427", "H -1.226 1.678 3.018", "H 0.364 2.298 3.096", "H 1.908 0.122 0.886", "H 1.460 1.423 -0.040", "H -0.417 -0.359 -0.068", "H -2.383 -1.463 -0.595", "H -3.789 0.078 2.106", "H 1.918 2.020 -2.386", "H -0.580 -1.776 -1.956", "H 0.397 2.053 -2.140", "H 1.134 -0.184 -2.034", "H 1.552 -1.501 -2.757", "H 2.071 1.682 1.499", "H -1.912 -1.940 -2.740", "H 1.956 -1.538 -0.445", "H 1.945 -2.213 0.954"], "saddle 1": ["N -0.951 0.900 3.497", "B -0.530 1.647 2.385", "N -1.084 2.863 1.954", "N 0.634 1.076 1.555", "B 0.181 0.384 0.236", "O -0.013 1.260 -0.793", "O -0.474 -0.797 0.455", "O 2.075 -0.342 -0.176", "O -1.232 0.247 -2.989", "O 1.799 -2.518 -1.877", "O -0.927 -2.215 -1.847", "H -1.726 1.185 4.087", "H -0.525 0.022 3.773", "H -1.860 3.311 2.433", "H -0.761 3.365 1.134", "H 1.168 0.401 2.113", "H -0.477 0.891 -1.589", "H -0.759 -1.277 -0.357", "H 2.603 0.317 -0.656", "H 2.003 -1.109 -0.794", "H 1.290 1.830 1.317", "H -2.163 0.509 -3.059", "H -1.248 -0.696 -2.700", "H 2.173 -3.333 -1.503", "H 2.235 -2.415 -2.738", "H -1.451 -3.027 -1.917", "H 0.019 -2.478 -1.947"], "intermediate 1": ["N -0.031 0.112 2.377", "B 1.098 0.204 1.514", "N 2.404 -0.136 1.890", "N 0.863 0.654 0.077", "B 0.539 -0.474 -1.053", "O -0.861 -1.005 -0.792", "O 1.398 -1.604 -0.944", "O -1.116 -2.376 1.380", "O -1.182 2.381 -2.397", "O -2.621 0.854 -0.694", "O 0.562 0.265 -2.289", "H 0.109 0.007 3.379", "H -0.887 0.616 2.159", "H 2.308 -1.396 -1.197", "H 3.189 -0.128 1.246", "H 0.111 1.354 0.039", "H -1.606 -0.298 -0.760", "H 1.699 1.144 -0.261", "H -0.963 -1.620 0.016", "H -0.499 -3.122 1.456", "H -0.717 -1.651 1.919", "H -0.751 3.161 -2.015", "H -0.483 1.682 -2.421", "H -3.475 0.625 -1.093", "H -2.207 1.520 -1.305", "H 2.642 -0.449 2.826", "H 0.474 -0.321 -3.055"], "saddle 2": ["N 0.880 -1.803 1.482", "B 1.320 -1.576 0.163", "N 2.397 -2.248 -0.447", "N 0.573 -0.531 -0.658", "B 0.970 1.028 -0.429", "O 0.152 1.857 -1.295", "O 2.385 1.103 -0.645", "O -2.485 -0.635 -0.034", "O -2.483 1.362 -1.806", "O -1.588 0.827 1.867", "O 0.589 1.403 0.970", "H 1.327 -2.470 2.102", "H 0.098 -1.312 1.899", "H 2.707 -2.054 -1.393", "H 2.958 -2.941 0.036", "H 0.698 -0.718 -1.658", "H 0.522 1.887 -2.189", "H 2.694 2.019 -0.617", "H -3.310 -1.134 0.064", "H -2.644 0.060 -0.731", "H -0.439 -0.624 -0.489", "H -3.006 2.134 -1.540", "H -1.541 1.601 -1.603", "H -1.481 0.336 2.700", "H -2.013 0.190 1.185", "H 1.270 1.143 1.609", "H -0.549 1.098 1.457"], "intermediate 2": ["N 1.841 0.526 -0.111", "B 1.261 -0.041 1.169", "N 2.030 -0.177 2.300", "N -0.161 -0.450 1.075", "B -0.412 -1.804 0.092", "O 0.421 -2.870 0.570", "O -1.813 -2.129 0.183", "O 0.040 -1.336 -1.221", "O -1.737 0.316 -2.458", "O 0.672 3.019 -0.391", "O -1.705 1.721 -0.151", "H 2.866 0.562 -0.125", "H 1.503 -0.055 -0.901", "H 1.659 -0.543 3.174", "H 3.015 0.073 2.339", "H -0.543 -0.685 1.996", "H 0.018 -3.338 1.315", "H -2.368 -1.471 -0.258", "H 0.267 -2.086 -1.791", "H 1.473 1.509 -0.278", "H -1.103 -0.344 -2.075", "H -2.537 -0.191 -2.666", "H -1.872 1.271 -1.020", "H 0.746 3.429 -1.266", "H -0.256 2.680 -0.336", "H -2.552 2.093 0.134", "H -0.754 0.318 0.699"], "saddle 3": ["N -0.318 -1.046 -1.816", "B -1.460 -0.263 -1.189", "N -2.646 -0.094 -1.873", "N -1.144 0.350 0.099", "B 0.127 1.768 -0.082", "O -0.506 2.700 -0.938", "O 0.246 2.209 1.272", "O 1.254 1.107 -0.617", "O 2.174 -0.888 1.135", "O 0.614 -2.856 0.059", "O 0.733 0.253 3.117", "H -0.526 -1.430 -2.743", "H 0.004 -1.832 -1.183", "H -2.813 -0.470 -2.803", "H -3.433 0.421 -1.488", "H -1.957 0.743 0.578", "H -0.382 2.488 -1.874", "H 0.534 1.029 2.536", "H -0.469 2.810 1.526", "H 1.673 0.476 0.007", "H 0.501 -0.415 -1.887", "H 1.254 -2.235 0.489", "H 3.108 -1.021 1.354", "H -0.671 -0.283 0.751", "H 1.148 -3.598 -0.263", "H 1.744 -0.541 1.960", "H 1.213 0.616 3.876"], "the products' complex": ["N -1.433 0.819 -1.547", "B -0.020 0.806 -1.597", "N 0.761 0.203 -2.588", "N 0.727 1.460 -0.423", "B 1.683 -2.012 0.225", "O 0.623 -2.750 -0.216", "O 2.957 -2.320 -0.205", "O -1.786 -1.615 0.225", "O 1.599 -0.941 1.084", "O -0.716 -0.286 2.381", "O -1.056 2.354 1.660", "H -1.985 0.533 -2.352", "H -1.938 1.440 -0.920", "H 0.359 -0.261 -3.396", "H 1.775 0.165 -2.551", "H 1.396 2.170 -0.743", "H -0.272 -2.368 -0.014", "H 2.967 -3.049 -0.843", "H 0.093 1.902 0.273", "H -1.754 -0.875 -0.416", "H -1.562 -1.182 1.080", "H 1.270 0.740 0.091", "H 0.735 -0.808 1.543", "H -0.831 -0.454 3.328", "H -0.869 0.680 2.246", "H -0.760 3.056 2.261", "H -1.964 2.594 1.417"]}, "run_times": ["search by a learned potential (OrbMol-v2) plus a model of solvation (27 atoms): 782 s on 32 vCPUs (AMD EPYC).", "convergence of saddles, with the descents to their ends, by B3LYP-D4 in C-PCM water, in PySCF, 7 runs (27 atoms): 384 to 1,121 s each on 8 vCPUs (AMD EPYC, Intel Xeon).", "relaxation of the lowest candidates by B3LYP-D4 in C-PCM water, in PySCF, 5 runs (27 atoms): 35 to 400 s each on 8 vCPUs (AMD EPYC, Intel Xeon).", "vibrations by B3LYP-D4 in C-PCM water, in PySCF, 7 runs (27 atoms): 568 to 948 s each on 16 vCPUs (AMD EPYC, Intel Xeon).", "def2-TZVPD single points in PySCF, in four functionals in SMD water, and in ωB97M-V also in C-PCM and a vacuum, 15 runs (3 to 27 atoms): 18 to 1,186 s each on 4 vCPUs (AMD EPYC, Intel Xeon).", "search by a learned potential (OrbMol-v2) plus a model of solvation, 2 runs (13 to 14 atoms): 186 to 310 s each on 16 vCPUs (AMD EPYC).", "relaxation of the lowest candidates by B3LYP-D4 in C-PCM water, in PySCF, 5 runs (3 to 14 atoms): 17 to 114 s each on 4 vCPUs (AMD EPYC, Intel Xeon).", "vibrations by B3LYP-D4 in C-PCM water, in PySCF, 5 runs (3 to 14 atoms): 7 to 252 s each on 4 vCPUs (AMD EPYC, Intel Xeon).", "search by a learned potential (OrbMol-v2) plus a model of solvation, 3 runs (3 to 10 atoms): 10 to 273 s each on 4 vCPUs (AMD EPYC)."]}